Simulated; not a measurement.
{"film": "amorphous In–Ga–Zn oxide (In:Ga:Zn = 1:4:1)", "defect": "one added F", "series": "Added F atoms in amorphous In–Ga–Zn oxide (In:Ga:Zn = 1:4:1), from site to site", "method": "Plane-wave PAW DFT in our DFT code, at the one k-point (¼, ¼, ¼) and at the film's own fixed lattice. r²SCAN found the structures, with the middle of a smooth cutoff at 330 eV in the searches and then at 540 eV. HSE06, DD-PBE0 and HISS are single points at those structures, at 510 eV. DD-PBE0 has 1/ε∞ = 0.294 of exact exchange, by the film's calculated ε∞, and HISS is a double range-separated hybrid. An even number of electrons was relaxed without spin, and then tested for a lower magnetic state in r²SCAN, but not in the hybrids. \"HSE06, relaxed\" is no single point, but has each structure converged again in HSE06. At each charge DFT relaxed starting structures about the site. Where a first round of those gave a form of the wanted sort, with an even number of electrons, a learned potential proposed more. The lowest form of that sort was taken, which needn't be the lowest in the cell. Where hops were searched, it then settled, step by step, into any lower minimum that it reaches with its charge kept, either over less than 0.2 eV or, if that minimum is no hop away, by a way no higher than its lowest hop. The film wasn't annealed about it. Only the ion F⁻ was searched, between the film's atoms or in the place of an O that it pushes out. The first starts lay within about 3.5 Å of the chosen O, and were followed wherever they relaxed to. A formation energy has the Fermi level at the same method's conduction edge, counts F from ½F₂ at rest, and has Kumagai and Oba's correction for a charge's images. The edges are from a 2×2×2 mesh through Γ. Electrons that spread over more than a quarter of the atoms are the band's, and give no value. Atoms' charges and spins, lengths and harmonic wavenumbers are r²SCAN's, the last with all but the defect's own atoms held. A free energy adds the ideal gases, those atoms' modes and an O₂'s spin states, less the chosen O's three modes for each O of the film that those atoms include or replace, and no other change in the film's vibrations or edges. To see whether the glass itself had relaxed, each of r²SCAN's forms was undone and relaxed, which can miss a gain. A form one hop away wasn't, and may include one. It's the end of a hop that was recorded, and others may end lower. In, Ga and Zn count as bonded to O, F or N within 2.65, 2.35 and 2.5 Å, and to Cl within 0.35 more. Two anions are bonded within 2.1 Å, or 2.3 with Cl. A metal's count of O leaves out an added O₂. Its bond to O is broken or made if it passes that length by 0.15 Å on both sides. Coordinates are in Å from the middle of the defect's anions, or from the O that has most of a lone hole, as are a form's distances to the chosen site and to other forms. The film's change leaves out any atom that is added or taken out, with its bonds.", "film's_making": "The film is modelled by 8 cubic, periodic and stoichiometric cells of 174 atoms, with no surface and no hydrogen of their own. A learned potential cooled each from a melt, at 10 K/ps from 1,900 to 700 K, at no pressure. r²SCAN relaxed the cells to zero pressure, though a cube keeps a shear stress of about 1 GPa, and aged them: it put a vacancy (neutral, and +2) or a proton at each O, or a hydride beside each metal atom, relaxed, undid that and relaxed again, and kept any form that was over 0.04 eV lower with no O–O or metal–metal bond. A wider search can still find lower ones. A sputtered or ALD film isn't made so, and its structure may differ.", "known_errors": "At 30 sites of ten such defects in three compositions, r²SCAN's search was repeated with up to twice the starts and other random shakes. Of their 55 forms, 51 kept their energy within 0.05 eV. The other four differed by 0.3 to 0.5 eV (20 to 35% of r²SCAN's mean gap), two each way, so a search can miss a lower form. In cells four times as large, relaxed again in r²SCAN at the lower cutoff and with no new search, 55 formation energies moved by 0.13 eV, and 39 levels by 0.12 (root mean squares; both about 9% of that gap). Those of charged added O, of two holes and of two trapped electrons moved by up to 0.5. At the same structures, 16 r²SCAN levels differed in VASP by 0.04 eV, and 47 formation energies by 0.08 (root mean squares; 3 and 6% of that gap).", "lab_check": "No energy or level of this defect in an amorphous film was compared with a measurement, so those and their trends with composition are unchecked. In crystals, the enthalpies of making ZnF₂ and GaF₃ from their metals' oxides and F₂, with O₂ given off, were compared with measured ones, at 298 K and with r²SCAN's harmonic modes. HSE06's were 2.5% off (0.05 eV for each F; a root mean square), within our bar of 0.2 eV, r²SCAN's and DD-PBE0's 3%, and HISS's 6%. HSE06's gap of amorphous InGaZnO₄ is 21% under measured ones, and DD-PBE0's and HISS's are 8 to 9% over.", "cell": {"atoms": "In12 Ga48 Zn12 O102", "side_Å": 12.89, "film's_density_g/cm³": 5.53}, "site": "cell 7, site 161, an O that was chosen at random, apart from its cell's others", "cell's_gap_eV": {"r²SCAN": 1.79, "HSE06": 2.99, "DD-PBE0": 4.14, "HISS": 3.94, "HSE06, relaxed": 3.04}, "calculated_static_permittivity_in_the_correction": 11.9, "charges": [{"charge": "−1", "starting_structures": "45", "it_is": "a fluoride ion", "its_anions": [{"atom": "F", "its_metals_(and_how_many_O_each_has)": "Ga at 1.99 Å (5 O), Zn at 2.08 Å (4 O), Ga at 2.29 Å (4 O)", "Bader_charge_e": -0.81}], "from_the_chosen_site_Å": 5.88, "film's_change": {"furthest_move": "O by 0.30 Å"}, "atoms_within_3.5_Å_xyz": "F 0.00 0.00 0.00; Ga 0.75 -0.85 1.64; Zn 1.65 0.23 -1.25; Ga -1.11 1.54 1.29; O 2.43 -0.09 0.67; O -0.01 0.69 2.51; O -1.00 -1.77 1.64; O -2.53 0.69 0.39; O -1.66 -1.16 -1.71; Ga -1.79 -2.03 -0.09; O -0.12 2.71 0.30; O 1.27 -2.47 0.46; Ga -2.29 0.57 -1.55; O -0.96 1.61 -2.31; O 0.89 -0.30 -2.94; Ga 0.16 2.90 -1.51; O 1.84 2.12 -1.80", "its_own_atoms'_wavenumbers_cm⁻¹": [372, 336, 242], "formation_energy_eV": {"r²SCAN": -3.78, "HSE06": -3.78, "DD-PBE0": -4.34, "HISS": -4.47, "HSE06, relaxed": -3.81}, "of_which_the_images'_correction_in_r²SCAN_eV": 0.13, "to_add_for_a_free_energy_eV": {"against": "1 bar of F₂", "100 °C": 0.34, "250 °C": 0.47}}], "note_on_the_runs": "A run of rough relaxations has up to four, with the time of all and the steps of the longest.", "run_times": ["rough r²SCAN relaxations of a search, in our DFT code, 13 runs (174 to 175 atoms): 87 to 1,686 s each on 4 vCPUs (AMD EPYC, Intel Xeon).", "relaxations with a learned potential, and not DFT (175 atoms): 6 s on one shared H100.", "r²SCAN relaxation and single point, in our DFT code (175 atoms): 177 s on 8 vCPUs (AMD EPYC).", "single points in HSE06, DD-PBE0, HISS, with the search for lower states, in our DFT code (175 atoms): 47 s on one H100.", "HSE06 relaxation and single point, in our DFT code (175 atoms): 22 s on one H100.", "r²SCAN force constants by finite differences, in our DFT code, 2 runs (174 to 175 atoms): 234 to 607 s each on 8 vCPUs (AMD EPYC, Intel Xeon).", "the molecule F₂ in each method, with its modes, in our DFT code (2 atoms): 341 s on 8 vCPUs (Intel Xeon).", "rough r²SCAN relaxations of a search, in our DFT code (174 atoms): 8 s on one H200.", "r²SCAN relaxation and single point, in our DFT code (174 atoms): 13 s on one H200.", "single points in HSE06, DD-PBE0, HISS, with the search for lower states, in our DFT code (174 atoms): 37 s on one H200.", "HSE06 relaxation and single point, in our DFT code (174 atoms): 23 s on one H200.", "single points in r²SCAN, HSE06, DD-PBE0, HISS, with the search for lower states, in our DFT code (174 atoms): 114 s on one H200.", "single points in HSE06, with the search for lower states, in our DFT code (174 atoms): 35 s on one H200."]}